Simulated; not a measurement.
{"formula": "Rh2Ge3", "space_group": "C2/m", "property": "plasma frequency and Fermi velocity", "method": {"name": "r²SCAN", "program": "The DFT code and BoltzTraP2 26.3.1", "known_error": "In our tests on 28 metals, its plasma frequencies missed the measured ones by 13% in the median and were mostly too high, most of all in the magnets Fe and FeSn, at 1.7 and 2.6 times the measured."}, "notes": ["BoltzTraP2 interpolated the bands from 946 irreducible k-points. The sums over the Fermi surface are at 300 K, without spin–orbit coupling. The plasma frequency is Drude's, unscreened. All electrons are taken to have one mean free path λ, which isn't calculated. Correlations that make electrons heavier are left out."], "structure": {"cell": {"a": 12.518, "b": 3.362, "c": 9.132, "beta": 122.65}, "sites": [["Rh", "4i", 0.147, 0, 0.3585], ["Rh", "4i", 0.2528, 0, 0.1343], ["Ge", "4i", 0.0841, 0, 0.8154], ["Ge", "4i", 0.3846, 0, 0.464], ["Ge", "4i", 0.3927, 0, 0.8645]], "relaxed_in": "r²SCAN", "starting_structure": "a calculated one from the Alexandria database"}, "values": {"plasma_frequency_eV": 3.73, "rms_fermi_velocity_1e5_m_per_s": 5.02, "resistivity_times_mean_free_path_1e-16_ohm_m2": 18.9, "lowest_plasma_frequency_eV": 2.88, "highest_plasma_frequency_eV": 4.18, "resistivity_times_mean_free_path_along_best_axis_1e-16_ohm_m2": 14.5, "resistivity_times_mean_free_path_along_worst_axis_1e-16_ohm_m2": 31.0}, "ground_state": {"method": "r²SCAN", "program": "dft", "energy_above_hull_meV_per_atom": 53, "magnetic_order": "none"}, "notes_on_the_results": {"notes": ["The plasma frequency is 4.18 eV along b, 4.00 at 11° from the normal to the bc plane and 2.88 at 11° from c, with a root mean square of 3.73. On their own k-mesh, these sums have 0.34 states per eV and atom at the Fermi level.", "The resistivity times λ is 14.5 × 10⁻¹⁶ Ω m² along b, 17.3 at 16° from the normal to the bc plane and 31.0 at 16° from c, with a harmonic mean of 18.9."]}, "run_times": {"this_property": ["r²SCAN single point with band energies, 5 runs (10 atoms, 288 k-points): from 12 s (bands at 137 k-points) to 26 s (bands at 320 k-points) on 16 vCPUs (AMD EPYC), summing to 92 s.", "BoltzTraP2, band interpolation and Boltzmann transport, 3 runs (10 atoms, 4 bands): from 3 s (137 irreducible k-points) to 6 s (946 irreducible k-points) on 4 vCPUs (Intel Xeon), summing to 13 s.", "Together these used 25 vCPU-minutes."]}}